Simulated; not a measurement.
{"formula": "La6CoRu", "space_group": "R-3", "property": "electric field gradients and quadrupole couplings", "method": {"name": "r²SCAN", "program": "dft", "known_error": "In our tests on 74 crystals, 83 quadrupole couplings of various elements lay typically 10% from the measured ones, and within 25% four times in five, though small ones can be far off."}, "notes": ["The gradients are for atoms at rest. Vzz is the tensor's principal value of largest size. A coupling is the size of eQVzz/h, for the isotope's tabulated quadrupole moment Q (Stone, IAEA, INDC(NDS)-0833, 2021).", "The remaining notes are on the crystal's structure and ground state.", "r²SCAN puts the magnetic metals Cr, Fe and Co too low in energy beside many of their compounds, so one that has been made can seem unstable, most of all where that element is among its competing phases."], "caution": "Some of these results are doubtful; see the notes after them.", "structure": {"cell": {"a": 6.856, "c": 19.859}, "sites": [["La", "18f", 0.0036, 0.3294, 0.0826], ["Co", "3a", 0, 0, 0], ["Ru", "3b", 0, 0, 0.5]], "relaxed_in": "r²SCAN", "starting_structure": "a calculated one from the Alexandria database"}, "values": {"sites": {"La": {"Vzz_1e21_V_per_m2": -4.63, "asymmetry": 0.49, "isotope": "139La", "quadrupole_coupling_size_MHz": 23.1, "highest_NQR_line_MHz": 4.82}, "Co": {"Vzz_1e21_V_per_m2": -0.49, "asymmetry": 0.0, "Vzz_axis": "along c", "isotope": "59Co", "quadrupole_coupling_size_MHz": 4.96, "highest_NQR_line_MHz": 1.06}, "Ru": {"Vzz_1e21_V_per_m2": 0.42, "asymmetry": 0.0, "isotope": "101Ru", "quadrupole_coupling_size_MHz": 4.65, "highest_NQR_line_MHz": 1.39}}}, "ground_state": {"method": "r²SCAN", "program": "dft", "energy_above_hull_meV_per_atom": 79, "magnetic_order": "none"}, "notes_on_the_results": {"notes": ["By Löwdin's projections, Co's d orbitals hold 7.99 electrons, and dxy + dx²−y² − (dxz + dyz)/2 − dz² is 0.00, with z along the axis of Vzz. These counts move charge from anions to cations, so they compare only between sites with like neighbours, and to about 0.03 electron. A positive imbalance makes Vzz more positive, but uneven p orbitals, which aren't counted, often outweigh it.", "At La and Ru, a coarser mesh of k-points may change the gradient by up to a quarter, or by 0.04 × 10²¹ V/m² where it is small."]}, "run_times": {"this_property": ["r²SCAN single point with electric field gradients, 2 runs (8 atoms): 17 s (800 k-points) and 39 s (12×12×12 k-mesh) on 16 vCPUs (AMD EPYC).", "r²SCAN single point (8 atoms, 432 k-points): 14 s on 16 vCPUs (AMD EPYC).", "Together these used 19 vCPU-minutes."]}}